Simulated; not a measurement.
{"formula": "Y4Zr3O12", "space_group": "P1", "property": "Pockels effect", "method": {"name": "r²SCAN perturbation theory for χ⁽²⁾, the Raman tensors, the Born charges and the vibrations at Γ, in a clamped cell at 0 K and at low optical frequency", "program": "The DFT code, with our own scripts for combining those by Veithen, Gonze and Ghosez's formula", "known_error": "In our tests on ten bulk crystals with gaps over 1.5 eV in r²SCAN, a main entry was typically 16% from the measured one and 0.6 to 1.3 times it, but three or four times off against films of AlN and GaN, and other entries were rougher."}, "notes": ["r is in Voigt's notation, with x along a and y in the plane of a and b. Symmetry gives the entries that aren't listed, and all change sign in the inverted crystal.", "Each largest value is over all polarisations of the light and directions of the field. The field's sense, which isn't given, is the one that makes r positive, and its parts' signs follow that.", "A field E changes the refractive index n by −n³rE/2.", "The electrons' and the ions' parts are given for the six largest entries only.", "The remaining notes are on the crystal's structure and ground state.", "The gap in r²SCAN is typically 20 to 30% too narrow, by our tests."], "caution": "The crystal's structure or ground state is in some doubt; see the notes after the results.", "values": {"largest_r_pm_per_V": 3.34, "largest_n3r_pm_per_V": 29.9, "largest_n3r_over_the_permittivity_along_the_field_pm_per_V": 1.26, "of_the_largest_r": {"light_polarised": "at θ = 68° from z and φ = −157° from x", "field": "at θ = 54° from z and φ = −153° from x", "electrons_part_pm_per_V": 0.24, "ions_part_pm_per_V": 3.1, "clamped_permittivity_along_the_field": 23.8, "vibrations_that_give_most": [{"frequency_cm-1": 107, "part_pm_per_V": 1.35, "kinetic_energy": "44% on Zr, 32% on Y and 24% on O"}, {"frequency_cm-1": 136, "part_pm_per_V": 0.71, "kinetic_energy": "45% on Y, 30% on O and 24% on Zr"}]}, "r_pm_per_V": {"r11": 1.67, "r13": -1.26, "r53": 1.25, "r12": 1.0, "r22": 0.98, "r23": -0.9, "r61": 0.89, "r31": 0.7, "r51": -0.65, "r33": 0.5, "r52": -0.48, "r63": -0.43, "r21": 0.32, "r41": -0.27, "r43": -0.23, "r62": 0.14, "r42": 0.06, "r32": 0.02}, "electrons_parts_pm_per_V": {"r11": 0.12, "r13": -0.07, "r53": 0.11, "r12": 0.09, "r22": 0.1, "r23": 0.01}, "ions_parts_pm_per_V": {"r11": 1.55, "r13": -1.19, "r53": 1.14, "r12": 0.91, "r22": 0.88, "r23": -0.92}, "refractive_indices_for_light_polarised": {"at θ = 43° from z and φ = 68° from x": 2.035, "at θ = 74° from z and φ = 176° from x": 2.076, "at θ = 51° from z and φ = −81° from x": 2.081}}, "structure": {"cell": {"a": 6.373, "b": 6.394, "c": 6.392, "alpha": 98.85, "beta": 99.26, "gamma": 99.69}, "sites": [["Y", "1a", 0, 0, 0], ["Y", "1a", 0.0912, 0.2527, 0.5551], ["Y", "1a", 0.3928, 0.7812, 0.7246], ["Y", "1a", 0.5581, 0.0796, 0.2558], ["Zr", "1a", 0.3122, 0.5295, 0.1651], ["Zr", "1a", 0.7021, 0.3934, 0.8627], ["Zr", "1a", 0.8401, 0.7004, 0.4696], ["O", "1a", 0.0188, 0.3544, 0.954], ["O", "1a", 0.106, 0.9509, 0.679], ["O", "1a", 0.1141, 0.5733, 0.4223], ["O", "1a", 0.2724, 0.2283, 0.2738], ["O", "1a", 0.2769, 0.8077, 0.0493], ["O", "1a", 0.3815, 0.4461, 0.8044], ["O", "1a", 0.5209, 0.783, 0.4239], ["O", "1a", 0.6262, 0.0795, 0.9188], ["O", "1a", 0.6447, 0.4837, 0.1815], ["O", "1a", 0.7534, 0.3165, 0.5493], ["O", "1a", 0.7715, 0.7043, 0.7838], ["O", "1a", 0.8764, 0.9546, 0.2981]], "relaxed_in": "r²SCAN", "starting_structure": "a calculated one from the Materials Project"}, "ground_state": {"method": "r²SCAN", "program": "dft", "energy_above_hull_meV_per_atom": 7, "magnetic_order": "none"}, "notes_on_the_results": {"notes": ["The electrons' response keeps r²SCAN's own gap, which is about 4.9 eV on its k-mesh, though a mesh can miss the band edges. The cell is clamped, as above its acoustic resonances, so the part that a piezoelectric strain adds is left out.", "The product n³r is largest for about the same light and field as r.", "The ratio of n³r to the clamped permittivity along the field is largest for about the same light and field as r.", "The remaining notes are on the crystal's structure and ground state.", "The crystal lies 7 meV per atom above another structure of this formula, one from the Materials Project in space group P-1."]}, "run_times": {"this_property": ["r²SCAN DFPT Raman tensors and χ⁽²⁾ with their ground state (19 atoms, 3×3×3 k-mesh, further k-points of its own for the field's response): 1.8 min on 16 vCPUs (AMD EPYC).", "r²SCAN DFPT Γ-point phonons, permittivity and Born charges with their ground state (19 atoms, 48 k-points, further k-points of its own for the field's response): 65 s on 16 vCPUs (AMD EPYC).", "Together these used 46 vCPU-minutes."]}}